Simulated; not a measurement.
{"formula": "BaCu2Zn2As3", "space_group": "Cmcm", "property": "electric field gradients and quadrupole couplings", "method": {"name": "r²SCAN", "program": "dft", "known_error": "In our tests on 74 crystals, 83 quadrupole couplings of various elements lay typically 10% from the measured ones, and within 25% four times in five, though small ones can be far off."}, "notes": ["The gradients are for atoms at rest. Vzz is the tensor's principal value of largest size. A coupling is the size of eQVzz/h, for the isotope's tabulated quadrupole moment Q (Stone, IAEA, INDC(NDS)-0833, 2021). A site's number counts its element's sites in the structure's order."], "caution": "Some of these results are doubtful; see the notes after them.", "structure": {"cell": {"a": 4.173, "b": 12.588, "c": 12.083}, "sites": [["Ba", "4c", 0, 0.1787, 0.25], ["Cu", "8f", 0, 0.4546, 0.1447], ["Zn", "8f", 0, 0.1681, 0.5574], ["As", "4c", 0, 0.9058, 0.25], ["As", "8f", 0, 0.376, 0.5454]], "relaxed_in": "r²SCAN", "starting_structure": "a calculated one from the Materials Project"}, "values": {"sites": {"Ba": {"Vzz_1e21_V_per_m2": 0.87, "asymmetry": 0.43, "isotope": "137Ba", "quadrupole_coupling_size_MHz": 4.94, "highest_NQR_line_MHz": 2.54}, "Cu": {"Vzz_1e21_V_per_m2": 1.44, "asymmetry": 0.81, "Vzz_axis": "along a", "isotope": "63Cu", "quadrupole_coupling_size_MHz": 7.66, "highest_NQR_line_MHz": 4.23}, "Zn": {"Vzz_1e21_V_per_m2": 2.59, "asymmetry": 0.56, "isotope": "67Zn", "quadrupole_coupling_size_MHz": 7.65, "highest_NQR_line_MHz": 2.18}, "As1": {"Vzz_1e21_V_per_m2": -6.48, "asymmetry": 0.13, "isotope": "75As", "quadrupole_coupling_size_MHz": 48.7, "highest_NQR_line_MHz": 24.4}, "As2": {"Vzz_1e21_V_per_m2": 6.83, "asymmetry": 0.08, "isotope": "75As", "quadrupole_coupling_size_MHz": 51.3, "highest_NQR_line_MHz": 25.7}}}, "ground_state": {"method": "r²SCAN", "program": "dft", "energy_above_hull_meV_per_atom": 34, "magnetic_order": "none"}, "notes_on_the_results": {"notes": ["At Cu, a coarser mesh of k-points changes the gradient by 6%.", "By Löwdin's projections, Cu's d orbitals hold 9.76 electrons, and dxy + dx²−y² − (dxz + dyz)/2 − dz² is −0.01, with z along the axis of Vzz. These counts move charge from anions to cations, so they compare only between sites with like neighbours, and to about 0.03 electron. A positive imbalance makes Vzz more positive, but uneven p orbitals, which aren't counted, often outweigh it.", "At Ba, Zn, As1 and As2, a coarser mesh of k-points may change the gradient by up to a quarter, or by 0.04 × 10²¹ V/m² where it is small.", "Where the asymmetry is near 1, Vzz's sign and axis say little."]}, "run_times": {"this_property": ["r²SCAN single point with electric field gradients, 2 runs (16 atoms): 11 s (288 k-points) and 37 s (600 k-points) on 16 vCPUs.", "r²SCAN single point (16 atoms, 288 k-points): 39 s on 16 vCPUs (Intel Xeon).", "Together these used 23 vCPU-minutes."]}}